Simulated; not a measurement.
{"formula": "Yb2Cr2C3", "space_group": "C2/m", "property": "magnetic ground state among collinear orders", "method": {"name": "r²SCAN", "program": "dft", "known_error": "On metals of V to Ni other than oxides and halides in our tests, it told rightly whether a magnet has a net moment or is an antiferromagnet in 82 of 96, made strong magnets' net moments 14% too large on average, and gave moments to 13 of 22 that have no magnetic order."}, "notes": ["The moments are spins alone, and a site's is that within a sphere whose radius is about 0.4 of its atom's shortest bond.", "A label such as C1 counts that element's sites, in the structure's order.", "The values with spin–orbit coupling rest on a further run, with no atom moved and the spins started along c. All the others leave it out.", "r²SCAN binds trivalent Yb too weakly, by about 0.6 eV for each Yb atom beyond its usual error, and divalent YbCl₂ by 0.4, in our tests against measurement. It also puts Yb's filled 4f levels too high, which narrows the gap of a compound of divalent Yb or closes it.", "r²SCAN can give a metal moments that are too large, or that the real one lacks, and can choose the wrong order."], "caution": "Some of these results are doubtful; see the notes after them.", "structure": {"cell": {"a": 10.198, "b": 3.473, "c": 5.482, "beta": 106.07}, "sites": [["Yb", "4i", 0.3975, 0, 0.6854], ["Cr", "4i", 0.1579, 0, 0.8957], ["C", "2a", 0, 0, 0], ["C", "4i", 0.3016, 0, 0.2229]], "relaxed_in": "r²SCAN", "starting_structure": "a calculated one from the Materials Project"}, "values": {"magnetic_order": "antiferromagnetic", "kind_of_order_is_decided_in_this_method": false, "net_moment_μB_per_formula_unit": 0.0, "site_moments_μB": {"Cr": [0.7, -0.7], "C1": [0.11, -0.11], "C2": [0.09, -0.09]}, "with_spin_orbit": {"sizes_of_spin_moments_μB": {"Cr": 0.68}}, "without_it_on_the_same_k_points": {"sizes_of_spin_moments_μB": {"Cr": 0.71}}, "list_of_orders": [{"order": "the ground state's order (spins opposed in none of the Cr–Cr pairs at 2.58 Å and all at 4.63 Å)", "energy_meV_per_magnetic_atom": -0.8}, {"order": "parallel spins", "energy_meV_per_magnetic_atom": 0}, {"order": "spins opposed in all of the Cr–Cr pairs at 2.58 Å and none at 4.63 Å", "energy_meV_per_magnetic_atom": 3.8}, {"order": "spins opposed in all of the Cr–Cr pairs at 2.58 Å and all at 4.63 Å", "energy_meV_per_magnetic_atom": 4.2}]}, "ground_state": {"method": "r²SCAN", "program": "dft", "energy_above_hull_meV_per_atom": 0}, "notes_on_the_results": {"notes": ["By their coarse meshes of k-points, the list's energies can be several meV off.", "The magnetic order is undecided, since the lowest states are too close to rank with confidence. One of them has a net moment of 1.3 μB per formula unit, and the values are for another. Spins are parallel out to 3.70 Å, and opposed in all of the Cr–Cr pairs at 4.63 Å and in none at 5.08 Å. The spins form (001) layers 1.1 to 4.2 Å apart, two up and two down.", "This is the lowest state found from 19 collinear starts. The list's distances and energies, per Cr, are from rougher runs with fewer k-points, on the structure relaxed from parallel spins. With the two compared states relaxed and with the full k-points, this state lies 1.8 meV per Cr below parallel spins. The list leaves out further states, from +12.8 up.", "Spin–orbit coupling takes the ground state's density of states at the Fermi level from 0.51 to 0.94 per eV per atom. So large a change may come from a sharp peak, and is then unreliable."]}}